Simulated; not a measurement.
{"formula": "Sr7CaRh2O12", "space_group": "R32", "property": "refractive index and optical absorption", "method": {"name": "r²SCAN by independent particles, moved to HSE06's gap, without excitons, local fields, phonons or spin–orbit coupling", "program": "dft"}, "notes": ["Optical spectrum by independent particles, in the DFT code with r²SCAN, without excitons, local fields, phonons or spin–orbit coupling. Every transition is moved up by 1.35 eV, which makes the least direct gap 1.48 eV, as in HSE06. That is also its band gap.", "Coordinates of k are in the reciprocal axes of the conventional cell.", "The remaining notes are on the crystal's structure and ground state.", "r²SCAN can choose the wrong magnetic order, or give one to a crystal that really has none."], "caution": "Some of these results are doubtful; see the notes after them.", "values": {"refractive_index_at_589_nm": null, "onset_of_direct_absorption_at_1_per_μm_eV": null}, "structure": {"cell": {"a": 9.723, "c": 11.646}, "sites": [["Sr", "3a", 0, 0, 0], ["Sr", "9d", 0.3672, 0, 0], ["Sr", "9e", 0.635, 0, 0.5], ["Ca", "3b", 0, 0, 0.5], ["Rh", "6c", 0, 0, 0.2536], ["O", "18f", 0.0252, 0.1828, 0.1523], ["O", "18f", 0.025, 0.8445, 0.6436]], "relaxed_in": "r²SCAN", "starting_structure": "a guess, made by putting other elements into another crystal's structure, and relaxing or resizing it with learned potentials"}, "ground_state": {"method": "r²SCAN", "program": "dft", "energy_above_hull_meV_per_atom": 2, "magnetic_order": "ferromagnetic"}, "notes_on_the_results": {"notes": ["The unshifted direct gap is under 0.15 eV. The dipoles grow as one over that gap, and a shift doesn't shrink them, so the absorption near the edge can be far too high. So none of the figures in these notes is given as a value.", "The transition across r²SCAN's least direct gap, at a point near k = (0.09, 0.09, 0), is forbidden or nearly so: its Kane energy 2|p|²/m is under 0.01 eV. No transition at that point up to 3.0 eV higher has a mean Kane energy of 1 eV.", "Averaged over polarisations, absorption reaches 1 per μm (10⁴ cm⁻¹) at 1.52 eV, which is 0.04 eV above the band gap of 1.48 eV, and 10 per μm at 1.60 eV. At 589 nm (2.10 eV) it is 3.7 per μm.", "The polarisations' onsets lie close together: their spread, from where one reaches 1 per μm to where all do, is 0.04 eV.", "Up to 8 eV, the mean ε₂ has 5 peaks, of which the lowest in energy and the most prominent are 8.5 at 1.8 eV, 1.7 at 3.1 eV, 5.3 at 5.9 eV and 6.6 at 7.4 eV.", "With the ions held, the mean permittivity is 5.52 in the static limit, for a long-wave index of 2.35 and a birefringence of 0.305. At 589 nm the mean refractive index is 1.04 (0.77 across c and 1.46 along c), with a birefringence of 1.325. That photon's energy lies above the direct gap, so the index there is the real part of a complex one, and can change fast with the wavelength. The mean index rises by 0.3574 from 656 to 486 nm, for an Abbe number of 0.2, which doesn't count, since the crystal absorbs at or near those wavelengths.", "Sunlight (AM1.5G) offers 29.7 mA/cm² above the band gap of 1.48 eV, of which a film 500 nm thick on a mirror, with no reflection at its front, absorbs 20.8. With only the radiative loss of a perfect absorber with that gap, the film's efficiency would be 22.5%.", "The shift exceeds the gap that it corrects, so the strength of the absorption near the edge is uncertain. In a magnet one shift for all transitions is crude, and those within an ion's own shell, which colour many such crystals, are missing. Its magnetic order, with its orbitals, has less symmetry than the given structure, and so adds to any difference between polarisations. Domains, or warmth, would average that part out.", "The order of its spins splits polarisations that the given structure makes alike, so the spread of the onsets is unsure, and the birefringence may owe something to that order.", "HSE06 can hold up moments and open a false gap in a compound of a 4d or 5d metal that is really a metal, as many ruthenates and molybdates are.", "The remaining notes are on the crystal's structure and ground state.", "A distortion to a lower symmetry strains the crystal by up to 0.8% and shifts atoms by up to 0.04 Å, which is averaged out in the structure that is given.", "Without a U, the gap in r²SCAN of a compound with moments on an open d shell can be several times too narrow.", "The ground state leaves out spin–orbit coupling, which is strong on Rh, and can change or remove the moments, and with them the order and any gap."], "on_the_method": {"known_error": "Our tests don't cover a spectrum that fails its checks."}}, "run_times": {"this_property": ["HSE06 single point with band energies (22 atoms, 3×3×3 k-mesh, bands at 8 k-points, spin-polarised): 2.8 min on 16 vCPUs (AMD EPYC).", "r²SCAN single point with independent-particle optics, 2 runs (22 atoms, 128 k-points, spin-polarised): 96 s (1 k-point for the optics, 76 empty bands) and 20 min (118 empty bands) on 16 vCPUs (AMD EPYC).", "Together these used 6.4 vCPU-hours."]}}